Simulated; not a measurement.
{"formula": "TiMnRu2", "space_group": "Fm-3m", "property": "relaxed structure and formation energy", "method": {"name": "r²SCAN", "program": "dft", "known_error": "On magnetic metals in our tests, it missed measured formation enthalpies by 0.08 eV per atom and volumes by 2% on average. Its competing phases and elements may have used any of our builds. Put on one zero, their energies agreed within 0.13 meV per atom in nine of ten, but about one magnetic run in fifty ended in another state."}, "notes": ["A learned potential took the relaxation's first steps, and DFT finished it. No distortion of lower symmetry was looked for, except any that an order of spins or orbitals brings, so the crystal may be unstable against one.", "The hull is built from a list of measured and predicted phases of these elements, in the same method. Most of those were relaxed by a learned potential and then loosely by DFT, which in a few left the potential's cell as it was.", "In our tests the cohesive energies of 22 transition metals missed by 0.4 eV per atom on average, and a compound carries its elements' errors in proportion.", "The states at the Fermi level are averaged over about 0.1 eV.", "The formation energy is relative to ω-Ti (lower in r²SCAN than its usual form), antiferromagnetic δ-Mn (lower in r²SCAN than its usual form) and hcp Ru.", "Our list of phases has no other structure of this formula, so none was compared.", "r²SCAN can give a metal moments that are too large, or that the real one lacks, and can choose the wrong order."], "caution": "Some of these results are doubtful; see the notes after them.", "structure": {"cell": {"a": 6.07}, "sites": [["Ti", "4a", 0, 0, 0], ["Mn", "4b", 0.5, 0.5, 0.5], ["Ru", "8c", 0.25, 0.25, 0.25]], "relaxed_in": "r²SCAN", "before_relaxation": {"source": "a calculated one from the Alexandria database", "space_group": "Fm-3m", "cell": {"a": 6.088}, "sites": [["Ti", "4a", 0, 0, 0], ["Mn", "4b", 0.5, 0.5, 0.5], ["Ru", "8c", 0.25, 0.25, 0.25]]}}, "values": {"formation_energy_eV_per_atom": -0.449, "energy_above_hull_meV_per_atom": 32, "cohesive_energy_eV_per_atom": 5.58, "band_gap_eV": 0.0, "states_at_fermi_level_per_eV_per_atom": 0.7, "unenhanced_sommerfeld_coefficient_mJ_per_K2_per_mol_of_atoms": 1.64, "density_g_per_cm3": 9.06, "volume_Å3_per_atom": 13.98, "magnetic_order": "antiferromagnetic", "kind_of_order_is_decided_in_this_method": true, "net_moment_μB_per_formula_unit": 0.0, "dimensions_of_bonding": 3, "is_polar": false, "nearest_neighbours_Å": {"Mn–Ru": 2.63, "Ti–Ru": 2.63}, "neighbours": {"Ti": "8 Ru at 2.63 Å and 6 Mn at 3.04 Å", "Mn": "8 Ru at 2.63 Å and 6 Ti at 3.04 Å", "Ru": "4 Ti at 2.63 Å, 4 Mn at 2.63 Å and 6 Ru at 3.04 Å"}, "lowest_mixture_of_other_formulas": [{"formula": "MnRu", "space_group": "Pm-3m", "share_of_atoms": 0.5, "formation_energy_eV_per_atom": -0.122, "structure_is_by_analogy": true}, {"formula": "TiRu", "space_group": "Pm-3m", "share_of_atoms": 0.5, "formation_energy_eV_per_atom": -0.839, "structure_is_from": "the Materials Project"}], "energy_above_that_mixture_meV_per_atom": 32}, "notes_on_the_results": {"notes": ["In its magnetic order, a distortion strains the crystal by up to 0.4%, which is averaged out in the structure that is given."]}, "run_times": {"relaxation_and_ground_state": ["The learned potential PET-OMat, first guess at the structure, which DFT may not use (4 atoms): 10 s on 4 vCPUs (AMD EPYC).", "r²SCAN single point, 6 runs (spin-polarised): from 7 s (4 atoms, 9×9×9 k-mesh, light settings) to 25 s (8 atoms, 512 k-points, light settings) on 4 vCPUs (Intel Xeon), summing to 92 s.", "r²SCAN single point, 2 runs (spin-polarised): 17 s (16 atoms, 256 k-points, light settings) and 26 s (8 atoms, 864 k-points) on 16 vCPUs (Intel Xeon).", "r²SCAN relaxation (4 atoms, 9×9×9 k-mesh, spin-polarised, 5 steps): 12 s on 4 vCPUs (Intel Xeon).", "r²SCAN relaxation, 2 runs (spin-polarised): 6 s (4 atoms, 16×16×16 k-mesh, 4 steps) and 16 s (8 atoms, 392 k-points, 5 steps) on 16 vCPUs.", "r²SCAN single point with band energies (8 atoms, 864 k-points, bands at 213 k-points, spin-polarised): 26 s on 16 vCPUs (Intel Xeon).", "Together these used 32 vCPU-minutes."]}}